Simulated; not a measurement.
{"formula": "RbPt2S3", "space_group": "R-3m", "property": "point defect", "of": {"defect": "S vacancy"}, "method": {"name": "HSE06 supercell at one k-point, with the atoms held where r²SCAN left them after a search in PBEsol, and corrected for its size", "program": "VASP 6.6.1, with our DFT code for the band gap and the permittivities, our DFT code for the search for higher spins, and pydefect 0.10.1 for the correction", "known_error": "Seven anion vacancies' levels were 0.5 eV from measured ones on average."}, "notes": ["Charges from +4 to −2 were calculated, in a supercell of 48 atoms whose images lie 10.6 Å apart. There, at one mean-value k-point, away from Γ, VASP relaxed 21 defect structures with PBEsol, and then, with r²SCAN, the best at each charge that the defect held. A relaxation stops, often at its first step in the second functional, once it is predicted to gain under 4 meV more in the first or 8 meV in the second, and that gain is counted. One that runs out of steps may have up to 50 meV left. The size correction (after Kumagai and Oba) uses a static permittivity of 5.3 to 12.5 by axis.", "The remaining notes are on the crystal's structure and ground state.", "The gap in r²SCAN is typically 20 to 30% too narrow, by our tests.", "With spin–orbit coupling a gap in r²SCAN is usually too narrow, so it needn't be nearer the real one than the gap without."], "caution": "Some of these results are doubtful; see the notes after them.", "structure": {"cell": {"a": 7.096, "c": 20.192}, "sites": [["Rb", "6c", 0, 0, 0.194], ["Pt", "3a", 0, 0, 0], ["Pt", "9e", 0.5, 0, 0], ["S", "18h", 0.1628, 0.8372, 0.6086]], "relaxed_in": "r²SCAN", "starting_structure": "a calculated one from the Materials Cloud three-dimensional crystals database, as copied in the data set Massive Atomic Diversity"}, "values": {"host_band_gap_eV": 2.17, "stable_charges": [2, 1, 0, -1, -2], "transition_levels": [{"charges": "+2/+1", "above_valence_band_eV": 0.04, "below_conduction_band_eV": 2.13}, {"charges": "+1/0", "above_valence_band_eV": 0.35, "below_conduction_band_eV": 1.82}, {"charges": "0/-1", "above_valence_band_eV": 1.92, "below_conduction_band_eV": 0.24}, {"charges": "-1/-2", "above_valence_band_eV": null, "below_conduction_band_eV": null}]}, "ground_state": {"method": "r²SCAN", "program": "our DFT code", "energy_above_hull_meV_per_atom": 0, "magnetic_order": "none"}, "notes_on_the_results": {"notes": ["VASP then ran HSE06 on five of the defect's structures and on the perfect cell, with the atoms held. Those are the states that were stable in r²SCAN or might become so, and the hybrid hasn't tested any other charge. The valence-band top is the perfect cell's highest level, moved by r²SCAN's step from its k-point to the true top, and the gap of 2.2 eV is HSE06's by our DFT code. These values leave out spin–orbit coupling, which narrows the ground state's gap by 0.10 eV.", "As the Fermi level rises through the gap, the defect's charge goes from +2 to +1, then 0, then −1, then −2. (+2/+1) lies 0.04 eV above the valence-band top and 2.13 eV below the conduction-band bottom. (+1/0) lies 0.35 eV above the valence-band top and 1.82 eV below the conduction-band bottom. (0/−1) lies 1.92 eV above the valence-band top and 0.24 eV below the conduction-band bottom.", "At a charge of 0, its 3 nearest Pt (at first 2.34 to 2.40 Å away) move about 0.15 Å inwards. At a charge of −1, with one unpaired electron and 63% of the atoms' spin on one Pt and one S, its 3 nearest Pt (at first 2.34 to 2.40 Å away) move about 0.15 Å inwards. At a charge of +1, with one unpaired electron and 56% of the atoms' spin on two Pt and one S, its 3 nearest Pt (at first 2.34 to 2.40 Å away) move about 0.15 Å inwards. At a charge of −2, its 3 nearest Pt (at first 2.34 to 2.40 Å away) move about 0.2 Å inwards. At a charge of +2, its 3 nearest Pt (at first 2.34 to 2.40 Å away) move about 0.1 Å inwards.", "Where a closed shell's last filled and first empty orbitals lay close in energy and were at least partly localised, our DFT code relaxed it in r²SCAN both without spin and as a triplet. For the charge of +2, where they lay 0.27 eV apart, the triplet was then relaxed in VASP too, and there it lies 0.04 eV higher than the closed shell. So the spin at +2 is unsure in r²SCAN. For the charge of −2, where they lay 0.63 eV apart, the triplet puts an electron into the conduction band, and so isn't counted as a state of the defect; its total energy is 0.35 eV higher than the closed shell's. Our DFT code then ran HSE06 on both spins, each held at its own structure in r²SCAN. In HSE06 the triplet at +2 is 0.01 eV higher than the closed shell. That is too near for HSE06 to settle the spin. At the closed shell's structure instead, the triplet lies 0.14 eV higher than the closed shell. In HSE06 the triplet at −2 is 0.34 eV higher than the closed shell. At the closed shell's structure instead, the triplet puts a carrier into a band. No state with opposed spins and no net moment was sought.", "That near the valence-band top, and at so high a charge, (+2/+1) may not lie in the gap at all, given the error of the correction for the cell's size. That near the conduction-band bottom, and at so high a charge, (−1/−2) may not lie in the gap at all, given the error of the correction for the cell's size.", "At one or more charges, the potentials at the distant atoms, on which the correction for the supercell's size is aligned, disagree among themselves. So that correction is unusually uncertain there, and the values that it's likeliest to spoil aren't given."]}, "run_times": {"this_property": ["Our DFT code, r²SCAN single point (12 atoms, 50 k-points): 7 s on 4 vCPUs (AMD EPYC).", "Our DFT code, HSE06 single point with band energies (12 atoms, 4×4×4 k-mesh, bands at 1 k-point): 53 s on 16 vCPUs (AMD EPYC).", "Our DFT code, r²SCAN single point with band energies (12 atoms, 4×4×4 k-mesh, bands at 4 k-points): 9 s on 4 vCPUs (AMD EPYC).", "Our DFT code, r²SCAN DFPT Γ-point phonons, permittivity and Born charges with their ground state (12 atoms, 108 k-points, further k-points of its own for the field's response): 54 s on 16 vCPUs (AMD EPYC).", "pydefect, finite-size charge corrections, 34 runs: 2 to 4 s each on 4 vCPUs, summing to 83 s.", "Our DFT code, r²SCAN relaxation of a supercell's atoms, to compare its spins, 4 runs (47 atoms, 1 k-point): from 46 s (1 step) to 12 min (spin-polarised, 5 steps) on 4 vCPUs (Intel Xeon), summing to 23 min.", "Our DFT code, HSE06 single point of a supercell, to compare its spins, 6 runs (47 atoms, 1 k-point): from 67 s to 6.3 min (spin-polarised) on 4 vCPUs (Intel Xeon), summing to 23 min.", "Its runs, timed or not, include those on the perfect crystal, and the semilocal search for the defect's structures."]}}